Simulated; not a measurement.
{"formula": "LaSiBO5", "space_group": "P3_1", "property": "point defect", "of": {"defect": "interstitial O"}, "method": {"name": "r²SCAN supercell at one k-point, searched from several starting structures in PBEsol, corrected for its size, and set against HSE06's band edges", "program": "VASP 6.6.1, with our DFT code for the band edges and the permittivity, and pydefect 0.10.1 for the correction"}, "notes": ["Charges from 0 to −2 were calculated, in a supercell of 72 atoms whose images lie 9.6 Å apart. There, at one mean-value k-point, away from Γ, VASP relaxed nine defect structures with PBEsol, and then, with r²SCAN, the best at each charge that the defect held. A relaxation stops, often at its first step in the second functional, once it is predicted to gain under 4 meV more in the first or 8 meV in the second, and that gain is counted. One that runs out of steps may have up to 50 meV left. The size correction (after Kumagai and Oba) uses a static permittivity of 10.4 to 11.8 by axis.", "Each charge's spin was chosen at a k-point that splits degenerate levels, and in PBEsol unless another came close there, so a higher one may be the true one. Only its likeliest places were calculated, so a lower one may have been missed. Only the nearest neighbours are listed, so longer bonds may be left out.", "The remaining notes are on the crystal's structure and ground state.", "The gap in r²SCAN is typically 20 to 30% too narrow, by our tests."], "caution": "Some of these results are doubtful; see the notes after them.", "values": {"stable_charges": null, "transition_levels": null, "formation_energy_with_fermi_level_at_valence_band_top_eV": null, "formation_energy_with_fermi_level_in_mid_gap_eV": null}, "structure": {"cell": {"a": 6.89, "c": 6.738}, "sites": [["La", "3a", -0.0008, 0.4093, 0], ["Si", "3a", -0.002, 0.4135, 0.5016], ["B", "3a", 0.1011, 0.1133, 0.3123], ["O", "3a", -0.0513, 0.9476, 0.4518], ["O", "3a", 0.1348, 0.6068, 0.6611], ["O", "3a", 0.1532, 0.3465, 0.361], ["O", "3a", 0.3324, 0.1414, 0.3137], ["O", "3a", 0.5458, 0.3987, 0.6716]], "relaxed_in": "r²SCAN", "starting_structure": "a measured one from the Crystallography Open Database"}, "ground_state": {"method": "r²SCAN", "program": "our DFT code", "energy_above_hull_meV_per_atom": 0, "magnetic_order": "none"}, "notes_on_the_results": {"notes": ["The band edges are HSE06's, by our DFT code, 7.2 eV apart. Aligned by the mean electrostatic potential, HSE06's valence-band top lies 0.86 eV below r²SCAN's, and its conduction-band bottom 1.05 eV above r²SCAN's, whose gap is 5.28 eV with the supercell's settings. Unless it is said below, a deep level stays put while those edges move, so its depth changes by that edge's shift.", "The defect's levels aren't settled, since at a charge of −1 a run didn't finish or didn't settle.", "The study goes on without counting those runs of the defect, so none of the numbers below is settled. As the Fermi level rises through the gap, the defect's charge goes from 0 to −1, then −2. (0/−1) lies 2.29 eV above the valence-band top and 4.89 eV below the conduction-band bottom. (−1/−2) lies 2.74 eV above the valence-band top and 4.43 eV below the conduction-band bottom.", "At a charge of −2, it has 1 Si at 1.66 Å and 2 La at 2.35 to 2.49 Å, and one O atom has moved 1.0 Å away from it. At a charge of −1, with one unpaired electron and 90% of the atoms' spin on two O, it has 1 Si at 1.68 Å and 1 O at 2.05 Å, and one O atom has moved 0.9 Å away from it. At a charge of 0, it has 1 O at 1.50 Å and 1 Si at 1.65 Å, and one O atom has moved 0.7 Å away from it.", "Formation energy, not settled: 0.60 eV with the Fermi level in mid-gap (2.74 eV at the valence-band top and −6.58 eV at the conduction-band bottom), under the conditions of growth that favour the defect most, with a chemical potential, counted from the element at 0 K, of −1.10 eV for O, in equilibrium with O₂ gas at 1000 K and 1 bar. Under the conditions that favour it least, it costs 3.33 eV more. Where the energy is below zero, the defect would form until it had moved the Fermi level.", "At a charge of −1 the defect can capture an electron from the conduction-band bottom, which frees 4.43 eV. Its luminescence isn't settled, since its levels aren't, so these numbers are only for information. The atoms then move, by 3.5 amu^½ Å in mass-weighted distance, and give 1.86 eV to phonons, so the emission peaks at 2.58 eV. Of that relaxation, 0.41 eV is the correction for the cell's size, mostly for the ions' polarisation beyond it. The motion and its forces are only those within the cell. By the forces that set off that motion, the phonons' mean energy is 71 meV, and so the Huang–Rhys factor is 26. That makes the band 0.86 eV wide at half its height in the cold, and 0.91 eV at 300 K. The two states' parabolas cross 0.89 eV up, which is the classical barrier to capture without light. Any error in HSE06's gap passes into these energies.", "At a charge of −1 at least one starting structure didn't settle, or rearranged the whole cell, and is left out. Much of the conduction-band bottom lies on La, whose 4f levels r²SCAN misplaces, so the defect's levels are less sure than usual. No run was made at a positive charge, since the search stops where PBEsol shows no level of the defect's own for more holes, so such a state isn't ruled out.", "The remaining notes are on the crystal's structure and ground state.", "The crystal's relaxation moved far from the starting structure."], "on_the_method": {"known_error": "This sort of defect wasn't checked systematically, but donors' levels deeper than 0.1 eV were 0.4 eV from measured ones on average, and anion vacancies' 0.6 eV; formation energies were 0.5 eV off for Schottky and Frenkel pairs, nearly all in halides, and a like calculation of neutral oxygen vacancies was 0.8 eV off."}}, "run_times": {"this_property": ["Our DFT code, r²SCAN single point (24 atoms, 4×4×4 k-mesh): 14 s on 4 vCPUs (AMD EPYC).", "Our DFT code, HSE06 single point with band energies (24 atoms, 18 k-points, bands at 6 k-points): 1.7 min on 16 vCPUs (AMD EPYC).", "Our DFT code, r²SCAN single point with band energies (24 atoms, 81 k-points, bands at 4 k-points): 20 s on 4 vCPUs (AMD EPYC).", "Our DFT code, r²SCAN DFPT Γ-point phonons, permittivity and Born charges with their ground state (24 atoms, 4×4×4 k-mesh, further k-points of its own for the field's response): 64 s on 16 vCPUs (AMD EPYC).", "pydefect, finite-size charge corrections, 7 runs: 2 s each on 4 vCPUs, summing to 14 s.", "Its runs, timed or not, include those on the perfect crystal, and any on an element, but not those behind its hull of competing phases."]}}